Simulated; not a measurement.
{"formula": "SrAg2SiSe2S2", "space_group": "C2", "property": "Bader charges", "method": {"name": "r²SCAN, with Bader's analysis of the density", "program": "our DFT code", "known_error": "In our tests on over 100 crystals, our DFT code's and VASP's mean charges of an element differed by 0.01 e in the median, and by about 0.3 e at most, in perchlorates, where our DFT code's match a calculation with all the electrons."}, "notes": ["A Bader charge is not an oxidation state: in a salt it's usually smaller, and in an alloy it also counts how the atoms share the space.", "Our own script averages the atoms' charges, and gives any maximum of the density on a bond between two like atoms of a non-metal or metalloid to those atoms.", "The remaining notes are on the crystal's structure and ground state.", "r²SCAN puts Cu's and Ag's filled d levels too high, so such a compound's gap is typically 0.6 to 1.1 eV too narrow, and can close."], "structure": {"cell": {"a": 10.352, "b": 6.9, "c": 7.039, "beta": 131.32}, "sites": [["Ag", "4c", 0.1958, 0, 0.6815], ["Sr", "2a", 0, 1.0045, 0], ["Si", "2b", 0, 0.4922, 0.5], ["Se", "4c", 0.1583, 0.6876, 0.849], ["S", "4c", 0.1621, 0.3183, 0.4833]], "relaxed_in": "r²SCAN", "starting_structure": "a calculated one from the Open Quantum Materials Database"}, "values": {"mean_charges_e": {"Ag": 0.35, "Sr": 1.59, "Si": 2.47, "Se": -1.12, "S": -1.26}, "mean_basin_volumes_Å3": {"Ag": 21.3, "Sr": 20.1, "Si": 6.8, "Se": 31.4, "S": 28.2}}, "ground_state": {"method": "r²SCAN", "program": "our DFT code", "energy_above_hull_meV_per_atom": 22, "magnetic_order": "none"}, "run_times": {"this_property": ["Our DFT code, r²SCAN single point with Bader charges (8 atoms, 192 k-points): 29 s on 4 vCPUs (AMD EPYC)."]}}